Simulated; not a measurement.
{"step": "CH3N* → CH3* + N*", "face": "tetragonal MoSi₂(110)", "about": "Part of a network of reactions for the thermal atomic layer deposition of MoSi2 on itself. The slab was cut from the crystal at rev-vdW-DF2's lattice (a = 3.215, c = 7.867 Å), and is 6.8 Å thick, with its lowest 50% of atoms held and Mo and Si outermost. In rev-vdW-DF2 its surface energy is 8% above that of the lowest face that was tried, (112), at chemical potentials midway between those of the film's equilibria with its two neighbouring solids. In rev-vdW-DF2's tests of this slab with Cl, CO and an adatom, a finer k-mesh than the energies' moved an energy of adsorption by up to 0.005 eV (0.2%), a wider cell (where the site was the same) by 0.007 eV (0.3%), and more held layers by 0.04 eV (2.1%), where the percentages are of those energies' mean size. The film is taken to be this form of the crystal, though it may grow in another, or be amorphous.", "method": "Plane-wave PAW DFT in our DFT code. rev-vdW-DF2 made the structures and vibrations, from starts that learned potentials proposed, and r²SCAN+rVV10, optB88-vdW and RPBE are single points on those structures. optB88-vdW is close kin to rev-vdW-DF2, so their agreement shows little, and RPBE has no dispersion, so it binds large fragments too weakly. A star marks what is adsorbed. Each fragment is alone in its cell on a clean face, where a film that grows is crowded and rough. Energies are electronic, with no zero-point energy unless they say so. The slab is Mo28Si56, with its lowest 42 atoms held, in a cell of 1.25 nm² by 22.5 Å, with a dipole correction. Its k-mesh is 2×2 shifted for structures and 3×3 for energies, which are extrapolated from a Gaussian smearing of 0.2 eV. Each energy had a search for lower electronic states. rev-vdW-DF2's also tested for a magnet, and the other methods have spin only where it found one. Wavenumbers are with the slab held still, so by the reduced mass the stretch of a bond to one of its atoms is too low, by up to about half where that atom is much the lighter. Reactants and products are each at their lowest found, and apart, from runs that aren't among those timed here. Atoms count as bonded within 1.22 times the sum of their covalent radii plus 0.1 Å, and hollows of different stacking aren't told apart.", "search": "The learned potential PET-MAD began 18 scans and 40 guesses with the bonds half made, and refined the lowest, which it also tried at 24 other places. Another learned potential climbed from 32 copies of the lowest tops. DFT tried 2 of the lowest paths, and a lower one may exist. Moves between sites and conformers are taken to be faster than the step. One calculator jumped between all these structures, which is the likely cause of any warning on its trajectory's energy.", "known_errors": ["Against 15 barriers of small molecules on Ru, Rh, Ir and NiAl, derived from measurements (three are those of functionals that match molecular beams, one of them RPBE), the mean absolute error was 0.41 eV (46% of the mean size) in rev-vdW-DF2, 0.50 (55%) in r²SCAN+rVV10, 0.35 (39%) in optB88-vdW and 0.16 (18%) in RPBE. On average rev-vdW-DF2 put the 7 from the gas 0.56 eV (77%) too low, the 5 splittings on the surface 0.29 eV (31%) too low and the 3 recombinations 0.28 eV (22%) too high. In rev-vdW-DF2, 29 differences between them of over 0.2 eV (0.87 on average) were 58% off, and 86% had the right sign. So rev-vdW-DF2 missed our pass mark (0.2 eV and 25%, with differences under 50% off and 85% right in sign). RPBE met it. Trends between faces are barely tested. No measured case had a halogen, a precursor or a large ligand, or was on Mo or a silicide.", "A random 162 steps were searched again on PET-MAD alone, about three times as hard and from another seed. In rev-vdW-DF2 its top was over 0.1 eV lower (about 14% of a typical barrier) in 24, and that much higher in 11. Only 10 of the lower ones were converged saddles that lead to the products, and those were at most 0.5 eV lower.", "As a test of the program alone, VASP made r²SCAN+rVV10 single points on the same structures for 1099 steps of smaller fragments without spin. Its barriers differed from our DFT code's by a mean 0.004 eV (0.6% of their mean size), and by at most 0.03."], "outcome": "The top is a saddle that was converged on DFT's forces, with a negative curvature along its mode. DFT relaxations from its two sides gave the structures before and after it. Those could stop at 0.05 eV/Å, so either may be a shelf and no true minimum.", "top_above_the_reactants_eV": {"rev-vdW-DF2": 1.53, "r²SCAN+rVV10": 1.6, "optB88-vdW": 1.53, "RPBE": 1.64, "range": "0.11 eV, 7% of their mean size (0.07 eV without RPBE)"}, "reaction_energy_eV": {"rev-vdW-DF2": 0.0, "r²SCAN+rVV10": -0.11, "optB88-vdW": -0.02, "RPBE": 0.12, "range": "0.23 eV, of values near zero (0.11 eV without RPBE)", "signs": "differ, but only by RPBE's"}, "rates": {"about": "By transition-state theory, at kT/h over the highest in free energy of the top and the two sides, with no tunnelling, diffusion or count of equivalent paths. Where two fragments meet, a constant is per site, and is to be multiplied by both coverages. The adsorbate's atoms vibrate harmonically on a rigid slab, with imaginary modes and those under 50 cm⁻¹ raised to that, which understates the entropy of what is loosely bound.", "°C": [200, 300, 400], "forward": {"rev-vdW-DF2_zero_point_change_to_the_top_eV": -0.12, "rev-vdW-DF2_prefactor_over_the_top_at_300_°C_per_s": "2.1e+12", "log10_rate_constant_per_s": {"rev-vdW-DF2": [-2.8, -0.1, 1.8], "r²SCAN+rVV10": [-3.6, -0.7, 1.3], "optB88-vdW": [-2.8, -0.1, 1.8], "RPBE": [-4.0, -1.1, 1.0], "range": [1.2, 1.0, 0.8], "range_without_RPBE": [0.8, 0.6, 0.5]}}, "backward": {"rev-vdW-DF2_zero_point_change_to_the_top_eV": -0.03, "rev-vdW-DF2_prefactor_over_the_top_at_300_°C_per_s": "1.2e+13", "log10_rate_constant_per_s": {"rev-vdW-DF2": [-3.0, -0.1, 1.9], "r²SCAN+rVV10": [-5.0, -1.8, 0.5], "optB88-vdW": [-3.3, -0.4, 1.6], "RPBE": [-2.9, -0.1, 1.9], "range": [2.1, 1.7, 1.4], "range_without_RPBE": [2.0, 1.7, 1.4]}}}, "in_rev-vdW-DF2": {"apart": {"CH3N*": "N to 1 Mo and 2 Si", "CH3*": "C to 1 Mo and 1 Si; H to 1 Mo", "N*": "N to 2 Mo and 2 Si"}, "along_the_path": {"before": {"eV_against_the_top_on_the_structures_mesh": -1.21, "parting_C1–N5_Å": 1.49, "bonded": "N to 2 Mo and 2 Si"}, "top": {"eV_against_the_top_on_the_structures_mesh": 0.0, "parting_C1–N5_Å": 2.0, "bonded": "C to 1 Mo; N to 1 Mo and 2 Si"}, "after": {"eV_against_the_top_on_the_structures_mesh": -1.37, "parting_C1–N5_Å": 3.16, "bonded": "C to 1 Mo; N to 2 Mo and 2 Si"}}, "at_the_top": {"bonds_to_the_slab_Å": {"C1–Mo(s)": [2.39], "N5–Si(s)": [1.79, 1.79], "N5–Mo(s)": [2.27]}, "own_bonds_Å": {"C1–H2": 1.09, "C1–H3": 1.09, "C1–H4": 1.12}, "bader_charge_e": -1.75, "bader_charges_e": {"C1": -0.13, "H2": 0.04, "H3": 0.05, "H4": 0.01, "N5": -1.72}, "work_function_eV": {"clean": 4.45, "with_it": 4.33}, "d_band_centre_of_the_bonded_atoms_when_clean_eV": -0.11, "largest_move_of_a_slab_atom_Å": 0.22, "wavenumbers_cm-1": "623i 138 210 258 292 415 635 641 767 1082 1299 1380 2701 3044 3127", "structure_Å": "C1 0.00 0.00 2.27; H2 0.62 -0.74 2.78; H3 -0.03 0.98 2.75; H4 -1.04 -0.40 2.11; N5 1.41 0.49 0.94; Mo(s) -0.49 -0.23 -0.06; Si(s) 1.25 2.00 0.00; Si(s) 2.18 -0.86 0.04"}}, "run_times": ["a search for a fragment's poses with the learned potential PET-MAD (89 atoms): 161 s on 16 vCPUs (AMD EPYC).", "a search for a step's saddles with the learned potential PET-MAD (89 atoms): 883 s on 16 vCPUs (Intel Xeon).", "rev-vdW-DF2 search for a saddle and its ends in our DFT code, with the learned potential PET-MAD choosing the steps (89 atoms): 698 s on 16 vCPUs (AMD EPYC).", "rev-vdW-DF2 relaxation of a slab in our DFT code (84 atoms): 23 s on 16 vCPUs (AMD EPYC).", "rev-vdW-DF2 single point on a slab in our DFT code, with a search for lower electronic states, 3 runs (84 to 89 atoms): 35 to 481 s each on 16 vCPUs (AMD EPYC, Intel Xeon).", "r²SCAN+rVV10 single point on a slab in our DFT code, with a search for lower electronic states, 2 runs (84 to 89 atoms): 251 to 402 s each on 16 vCPUs (Intel Xeon).", "optB88-vdW single point on a slab in our DFT code, with a search for lower electronic states, 2 runs (84 to 89 atoms): 63 to 74 s each on 16 vCPUs (AMD EPYC, Intel Xeon).", "RPBE single point on a slab in our DFT code, with a search for lower electronic states, 2 runs (84 to 89 atoms): 37 to 101 s each on 16 vCPUs (Intel Xeon).", "searches for saddles and their ends with a learned potential, and not DFT (89 atoms): 39 s on one shared H100.", "rev-vdW-DF2 force constants of an adsorbate by finite differences in our DFT code (89 atoms): 521 s on 16 vCPUs (AMD EPYC)."]}